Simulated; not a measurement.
{"title": "A matched pair for the selective deposition of Ru: Ru(PhEt)(Et-chd), with no inhibitor, on Ru(0001) and on SiO₂", "precursor": "Ru(PhEt)(Et-chd) [(1-ethyl-1,4-cyclohexadiene)(ethylbenzene)ruthenium]", "co-reactant": "H₂ [hydrogen]", "series": ["Selective deposition: Ru(PhEt)(Et-chd) [(1-ethyl-1,4-cyclohexadiene)(ethylbenzene)ruthenium], with no inhibitor, on two surfaces. The first is each member in turn, and the second is amorphous SiO₂ with 4.1 OH per nm²", "Selective deposition: each precursor, with no inhibitor, on two surfaces. The first is bare Ru(0001), and the second is amorphous SiO₂ with 4.1 OH per nm²", "Selective deposition: Ru(PhEt)(Et-chd) [(1-ethyl-1,4-cyclohexadiene)(ethylbenzene)ruthenium], with no inhibitor, on two surfaces. The first is bare Ru(0001), and the second is each member in turn"], "method": "Plane-wave PAW DFT, on periodic slabs. Learned potentials quenched any glass and proposed the poses and paths, and r²SCAN+rVV10 refined the lowest, so it gives the structures, bond lengths and charges. The other functionals' energies are single points on those structures, with hybrids only where the slab has a gap. A lower pose or path may exist, and only a few sorts of first reaction were searched.", "known_errors": "Such calculations failed our test of whether they predict a measured selectivity. A kinetic rule, which we fixed beforehand, turned their energies into a call of growth on one surface, on the other, or with no selectivity. It was right for 22 of 50 published cases (44%), where always saying “no selectivity” is right for 25. Of the 25 selective cases it got 6 and had 3 backwards, and it called 9 of the other 25 selective. Where all the functionals agreed it was right for 19 of 38. On 24 further cases it got 11, as does that same guess. This tests the slabs, the energies and that rule together, and says nothing of any one energy's accuracy. The simpler comparisons of rates that are given here weren't tested themselves, and neither they nor the methods' agreement should be read as a forecast of whether or where a film grows. Each surface is one small, ideal patch, which is taken to stay as it is. A rate is that of the most reactive site that was found, however scarce, so a face with few such sites can seem as reactive as one with many. Steps, grain boundaries, dirt, later reactions, the precursor's decomposition in the gas and the growth of nuclei are left out, so a ratio of first steps' rates isn't a film's selectivity. This method's transition states missed our check against measurements: r²SCAN+rVV10 put 18 of 19, mostly of small molecules on silicon and metals, lower against the gas than experiments do, and was off by 0.38 eV on average (76% of their mean size, or 3.7 decades in a rate at 250 °C), and rev-vdW-DF2 by 0.30 eV (59%). A second check judged r²SCAN+rVV10's mean errors by pass marks that we fixed beforehand. Its measurements are mostly of small molecules, and its desorptions mostly of weakly bound ones, near 200 K. The 55 free-energy barriers to desorption from metals were 22% off, mostly too high, which passes, but is no better than guessing one value for all (rev-vdW-DF2 was 30% off, mostly too low, and misses). Without Au and Ag r²SCAN+rVV10's error is 32%, which would miss. The 31 on bare oxides and graphite were 18% off, which passes (rev-vdW-DF2 was 29% off, and misses). The 20 prefactors of desorption were 1.5 decades off, mostly too high, which only just passes, but is no better than guessing one value for all. The 16 free-energy barriers to a first reaction on metals were 26% off, mostly too low, which misses (rev-vdW-DF2 was 26% off, mostly too low, and misses). The 14 free-energy barriers to a layer's decomposition on metals were 51% off, mostly too high, which misses, and is no better than guessing one value for all (rev-vdW-DF2 was 50% off, and misses). The worst was four times too high, in a perfect layer that left its fragments no free site, and 3 more layers gave no value. The 10 chances that a precursor reacts at a collision were 4.2 decades off, too high in 8, which misses, and is no better than guessing one value for all (rev-vdW-DF2 was 4.0 decades off, too high in 8, and misses). About half of those references are our estimates from the dose that saturates a face, whereas the calculation is for its best site. The 12 chances that H₂ or CH₄ reacts at a collision with a metal were 1.6 decades off, too high in 12, which passes (rev-vdW-DF2 was 1.0 decades off, too high in 10, and passes). The 43 full layers' densities were 27% off, which misses. On metals the outcome was right for 42 of 43 molecules that react on heating, and 18 of 27 that leave whole, which misses. Another 5 of its slowest cases hadn't ended. No rate was checked for a precursor of Mo, Ru or Hf, on a native oxide, or for any precursor on a layer. The SiO₂ slab isn't in its lowest form. The values here count from the slab as it was prepared, unless they say otherwise.", "definitions": "Energies are electronic ones, in eV, with no zero-point term. A binding energy, a top and a reaction energy count from the surface and the molecule apart, and are negative where they lie lower. A reaction's top is its highest saddle, or what stands in for one, and its products may lie higher still. Its barrier is that top above the whole molecule's bound state, as it's given. No barrier was searched between that state and the gas or a path's start, so the desorption barrier is taken as the binding's size. A reaction's values are those of the site where its path was followed, and its product may lie lower at another. A table of the fastest reaction's rates takes each method's own fastest at each temperature. A star marks what is bound to the surface, and ·H a molecule or ligand that has taken up a hydrogen.", "rates": {"about": "Rates are by transition-state theory, from each named method's energies on r²SCAN+rVV10's structures, with a value for each temperature. The spread is the range of the methods' logarithms. rev-vdW-DF2 and optB88-vdW are close kin, so their agreement shows little. Gases are ideal, with their translation, rigid rotation, symmetry number and spin. Calculated vibrations are r²SCAN+rVV10's harmonic ones, of the whole molecule and of the surface's light atoms that it engages. A small imaginary one counts as real, and any under 50 cm⁻¹ is raised to that. Estimated vibrations come from a rule of ours, which turns a gas's rigid motions into soft vibrations and is fitted to calculated ones, so their prefactors are only typical ones. On 919 calculated states, most of them outside that fit, it misses the free energy's thermal part by 12% on average (about 13-fold in a rate at 280 °C), and by far more with bulky ligands, so it's shifted to match a like calculated state where there is one. Where H₂ meets a precursor's fragment, the estimate for a top or an added product is instead the median of the like calculated ones, which misses those by 7% on average. Every site is taken to cover 0.2 nm², to match the calculated one, to ignore its neighbours and to trap each molecule that strikes it while it's empty. Desorption follows from that by detailed balance. “At once” marks a constant over kT/h, about 10¹³ s⁻¹, where this theory fails and no spread is given. A reaction's rate is how fast an unreacted site is converted for good, if that were its only reaction. A product can fall back until its by-product leaves, or until a further step uses it up, which is assumed to take a second. Only the time that a site spends unreacted is counted, so a rate can exceed that step's. An H atom that splits off an arriving molecule on a metal is assumed not to return. The rate includes the wait for a molecule, so it can't exceed the collisions, and methods that all reach that limit may still differ on the barrier. Tunnelling, other conformers and a weakly bound molecule's free gliding are left out, so the spread isn't the whole error. These are single steps on an ideal face, and not rates of growth.", "celsius": [150, 250, 350], "pressures_Pa": {"precursor": 10, "co-reactant": 100}}, "surfaces": {"Ru(0001)": {"is": "bare Ru(0001)", "work_function_eV": {"r²SCAN+rVV10": 5.15}}, "SiO₂": {"is": "amorphous SiO₂ with 4.1 OH per nm²", "note": "This is one patch of 1.5 nm² of one glass, whose sites differ from each other and from other patches'. It has strained small rings, and hollows about 5 Å deep.", "its_form_here": "These are the values of another form of the surface, 0.02 eV below the prepared one in r²SCAN+rVV10, to which it relaxed once a molecule was taken off.", "slab's_band_edges_from_the_vacuum_eV": {"r²SCAN+rVV10": {"highest_filled": -7.92, "lowest_empty": -1.73}, "HSE06-D3(BJ)": {"highest_filled": -8.86, "lowest_empty": -1.54}}}}, "precursor_on_the_clean_surfaces": {"Ru(0001)": {"cell": "1.01 nm², 64 atoms before the gas, 3×3 k-points and 510 eV", "doubts": ["Some of these results are doubtful; see the notes after them."], "whole_molecule": {"shortest_distances_Å": {"its Ru to the face's Ru": 2.38, "its C to the face's Ru": 2.14}, "its_most_stretched_bond": "Ru–C, by 91%", "bader_charge_of_the_bound_molecule_e": -0.54, "binding_energy_eV": {"r²SCAN+rVV10": -3.4, "rev-vdW-DF2": -2.82, "optB88-vdW": -2.79, "spread": "0.61 eV (18%)"}, "vibrations": "calculated", "desorption": {"log10_prefactor_per_second_at_250_C": 18.6, "log10_rate_constant_per_second": {"r²SCAN+rVV10": [-23.3, -15.2, -9.8], "rev-vdW-DF2": [-16.3, -9.6, -5.1], "optB88-vdW": [-16.0, -9.3, -4.9], "spread": [7.3, 5.9, 4.9]}}}, "fastest_reaction_by_r²SCAN+rVV10_at_250_C": {"equation": "Ru(PhEt)(Et-chd) → Ru(PhEt)* + Et-chd*", "doubts": ["Some of these results are doubtful; see the notes after them."], "sort": "scission of its Ru–Et-chd bond", "lengths_at_its_top_Å": {"Ru–C, parting": 2.86}, "bader_charge_of_the_gas's_atoms_at_its_end_e": -0.43, "barrier_eV": {"r²SCAN+rVV10": 1.29, "rev-vdW-DF2": 1.16, "optB88-vdW": 0.97, "spread": "0.32 eV (25%)"}, "top_eV": {"r²SCAN+rVV10": -2.11, "rev-vdW-DF2": -1.66, "optB88-vdW": -1.82, "spread": "0.45 eV (21%)"}, "reaction_energy_eV": {"r²SCAN+rVV10": -4.92, "rev-vdW-DF2": -4.2, "optB88-vdW": -4.24, "spread": "0.72 eV (15%)"}, "vibrations": "calculated", "log10_prefactor_per_second_at_250_C": 14.5, "notes_on_the_results": {"doubts": ["Its saddle is that of one stage of the reaction, and wasn't joined to the reactants and the product, so a higher one may lie on the way.", "On its path the molecule comes near its periodic image, so the values include that contact."]}}, "log10_rate_of_the_fastest_reaction_per_site_per_second": {"r²SCAN+rVV10": [-2.0, 1.2, 3.3], "rev-vdW-DF2": [-0.3, 2.5, 3.9], "optB88-vdW": [1.9, 3.9, 4.1], "spread": [3.9, 2.7, 0.8]}, "notes_on_the_results": {"doubts": ["The bound molecule comes within 2.3 Å of its periodic image, so its energy includes that contact.", "The bound molecule has a bond far longer than in the gas (Ru–C, by 91%), so it's only loosely called whole. Its binding, and the barriers that count from it, are those of a molecule that has already opened or partly come apart."]}}}, "co_reactant_on_the_clean_surface": {"Ru(0001)": {"cell": "1.01 nm², 64 atoms before the gas, 3×3 k-points and 510 eV", "doubts": ["Some of these results are doubtful; see the notes after them."], "whole_molecule": {"shortest_distances_Å": {"its H to the face's Ru": 1.7}, "its_most_stretched_bond": "H–H, by 28%", "bader_charge_of_the_bound_molecule_e": -0.07, "binding_energy_eV": {"r²SCAN+rVV10": -0.68, "rev-vdW-DF2": -0.51, "optB88-vdW": -0.43, "spread": "0.25 eV (37%)"}, "vibrations": "calculated", "desorption": {"log10_prefactor_per_second_at_250_C": 14.7, "log10_rate_constant_per_second": {"r²SCAN+rVV10": [7.1, 8.5, 9.5], "rev-vdW-DF2": [9.1, 10.2, 10.9], "optB88-vdW": [10.1, 11.0, 11.6], "spread": [3.0, 2.5, 2.1]}}}, "fastest_reaction_by_r²SCAN+rVV10_at_250_C": {"equation": "H₂ → H* + H*", "doubts": ["Some of these results are doubtful; see the notes after them."], "sort": "scission of its H–H bond", "lengths_at_its_top_Å": {"H–H, parting": 1.17}, "bader_charge_of_the_gas's_atoms_at_its_end_e": -0.56, "barrier_eV": {"r²SCAN+rVV10": 0.02, "rev-vdW-DF2": 0.03, "optB88-vdW": 0.04, "spread": "0.02 eV"}, "top_eV": {"r²SCAN+rVV10": -0.66, "rev-vdW-DF2": -0.48, "optB88-vdW": -0.38, "spread": "0.28 eV (42%)"}, "reaction_energy_eV": {"r²SCAN+rVV10": -1.38, "rev-vdW-DF2": -1.17, "optB88-vdW": -1.04, "spread": "0.34 eV (25%)"}, "vibrations": "calculated", "notes_on_the_results": {"doubts": ["By r²SCAN+rVV10 at 250 °C its H could return within a second, so its rate holds only if that H is carried off."]}}, "log10_rate_of_the_fastest_reaction_per_site_per_second": {"r²SCAN+rVV10": [6.3, 6.2, 6.2], "rev-vdW-DF2": [6.3, 6.2, 6.2], "optB88-vdW": [6.3, 6.2, 6.2], "spread": [0.0, 0.0, 0.0]}, "notes_on_the_results": {"doubts": ["The bound molecule has a bond far longer than in the gas (H–H, by 28%), so it's only loosely called whole."]}}}, "co_reactant_on_what_the_precursor_leaves_at_250_C": {"SiO₂": {"the_fragment": "It's the product of O–H* + Ru(PhEt)(Et-chd) → O–Ru(PhEt)(Et-chd·H)*. The fragment is taken as given. By r²SCAN+rVV10 at 250 °C and 10 Pa it forms at 10^3.9 s⁻¹ for each site, and falls back at 10^7.6 s⁻¹. That first reaction has doubts of its own. ·H₂ marks a ligand that has taken up two hydrogens. An atom that is called the face's may be the fragment's.", "cell": "1.45 nm², 140 atoms before the gas, 1×1 k-points and 540 eV", "whole_molecule": {"shortest_distances_Å": {"its H to the face's O": 2.64}, "bader_charge_of_the_bound_molecule_e": 0.0, "binding_energy_eV": {"r²SCAN+rVV10": -0.07, "rev-vdW-DF2": -0.08, "optB88-vdW": -0.11, "HSE06-D3(BJ)": -0.09, "ωB97M-V": -0.09, "spread": "0.04 eV"}, "vibrations": "calculated", "desorption": {"log10_rate_constant_per_second": {"r²SCAN+rVV10": ["at once", "at once", "at once"], "rev-vdW-DF2": ["at once", "at once", "at once"], "optB88-vdW": [12.9, 12.9, 13.0], "HSE06-D3(BJ)": ["at once", "at once", 13.1], "ωB97M-V": ["at once", "at once", 13.1]}}}, "fastest_reaction_by_r²SCAN+rVV10_at_250_C": {"equation": "Ru(PhEt)(Et-chd·H)* + H₂ → RuH(PhEt)(Et-chd·H)* + H*, with that H on an atom that held the fragment, and then RuC₁₆H₂₄ leaves to the gas", "doubts": ["Some of these results are doubtful; see the notes after them."], "sort": "scission of its H–H bond across the fragment's bond to the face", "lengths_at_its_top_Å": {"H–H, parting": 0.75, "H–O, forming": 2.53, "Ru–H, forming": 3.1}, "barrier_eV": {"r²SCAN+rVV10": 0.83, "rev-vdW-DF2": 0.83, "optB88-vdW": 0.8, "HSE06-D3(BJ)": 0.71, "ωB97M-V": 0.74, "spread": "0.12 eV (14%)"}, "reaction_energy_with_the_by_product_in_the_gas_eV": {"r²SCAN+rVV10": 1.11, "rev-vdW-DF2": 1.04, "optB88-vdW": 1.51, "HSE06-D3(BJ)": 1.09, "ωB97M-V": 1.23, "spread": "0.47 eV (42%)"}, "desorption_barrier_of_the_by_product_eV": {"r²SCAN+rVV10": 1.49, "rev-vdW-DF2": 1.35, "optB88-vdW": 1.76, "HSE06-D3(BJ)": 1.61, "ωB97M-V": 1.59, "spread": "0.41 eV (28%)"}, "vibrations": "calculated and estimated", "log10_prefactor_per_second_at_250_C": 12.2, "notes_on_the_results": {"doubts": ["Its saddle is very loose, or another motion's.", "Its by-product was taken away and the rest relaxed. A short scan of any bond that held it met nothing harder than the reaction itself, but no saddle was searched for, so the rate is an upper limit.", "A path with a saddle 0.68 eV lower was passed over, for its poorer product or its other stages."]}}, "log10_rate_of_the_fastest_reaction_per_site_per_second": {"r²SCAN+rVV10": [-4.1, -2.4, -1.2], "rev-vdW-DF2": [-4.1, -2.4, -1.2], "optB88-vdW": [-3.3, -1.9], "HSE06-D3(BJ)": [-1.9, -0.7, 0.1], "ωB97M-V": [-3.2, -1.7, -0.4]}, "other_reactions": [{"equation": "Ru(PhEt)(Et-chd·H)* + H₂ → RuH(PhEt)* + Et-chd·H₂", "r²SCAN+rVV10": {"reaction_energy_with_the_by_product_in_the_gas_eV": 0.34}, "notes_on_the_results": {"doubts": ["A path with a saddle 0.34 eV lower was passed over, for its poorer product or its other stages."]}}, {"equation": "Ru(PhEt)(Et-chd·H)* + H₂ → Ru(Et-chd·H)(H₂)* + PhEt", "doubts": ["Some of these results are doubtful; see the notes after them."], "r²SCAN+rVV10": {"reaction_energy_with_the_by_product_in_the_gas_eV": 1.36}, "notes_on_the_results": {"doubts": ["Its top is a constrained structure, and no saddle."]}}]}}, "comparison": {"about": "These are calculated steps on ideal slabs, and no forecast of whether or where a film grows, even where the methods agree. A rule that we built on such steps called 22 of 50 published cases of selective deposition rightly (44%), where always saying “no selectivity” gets 25. What follows comes from the same states as the rates above. The precursor's uptake is how often an empty site gains it for at least a second. Where the bound molecule stays that long, every collision is assumed to count, less any that a calculated saddle before that state turns back. Otherwise it's the collisions times the chance of its likeliest reaction that leaves its central atom there. It has a range where a product can fall back or carry that atom off, or where the whole molecule, if it ignored its neighbours, would fill most sites but leaves within a second, as the further step that uses that state up takes a second or no time. Where r²SCAN+rVV10 has a by-product leave within that second, its calculated exit is the further step, and gives no range.", "log10_of_the_precursor's_uptake_on_Ru(0001)_over_that_on_SiO₂": {"r²SCAN+rVV10": ["0.0 to 4.4", "0.2 to 7.4", "0.9 to 8.5"], "rev-vdW-DF2": ["0.5 to 6.6", "1.4 to 9.2", "2.1 to 9.3"], "optB88-vdW": [0.9, "0.0 to 4.6", "0.0 to 5.8"], "spread": [5.7, 4.6, 3.5]}, "at_250_C": "By r²SCAN+rVV10, on Ru(0001) the precursor binds by 3.4 eV and stays, and is assumed to be taken up at every collision, which is an upper limit, as any barrier on its way in is left out. On Ru(0001) its bound state already has a bond far longer than in the gas, and so is partly reacted. On SiO₂ the precursor is taken up by reacting (O–H* + Ru(PhEt)(Et-chd) → O–Ru(PhEt)(Et-chd·H)*), at very roughly 10^-3 s⁻¹, or at very roughly 10^4 s⁻¹ if that product, which can fall back, is used up at once. On SiO₂ the top is approximate, so the rate is rough. On SiO₂ part of that reaction's way has no calculated top, so the rate may be too high. On SiO₂ that reaction may have an easier way than the one that is given, so the rate may be too low. Its calculated uptake is left undecided between the two by r²SCAN+rVV10 and optB88-vdW, but at least tenfold faster on Ru(0001) by rev-vdW-DF2."}}